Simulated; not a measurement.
{"formula": "K6CuSi2O8", "space_group": "P-1", "property": "altermagnetism and spin splitting", "method": {"name": "r²SCAN+U (U = 3 eV on Cu)", "program": "dft", "known_error": "Its classing of a given order agreed with a second analysis for all 137 antiferromagnets in our tests, so it is as sure as the calculated order and structure."}, "notes": ["In the calculated order, spins are opposed in all of the Cu–Cu pairs at 6.17 Å and in none at 6.67 Å. The real crystal's pattern can be another.", "The remaining notes are on the crystal's structure and ground state.", "In our tests on ten oxides and oxychlorides of divalent Cu, the gap in r²SCAN with a U missed measured ones by 0.4 eV on average, and was from 1.0 too narrow to 0.4 too wide.", "r²SCAN+U can choose the wrong magnetic order, or give one to a crystal that really has none."], "values": {"is_altermagnet": false, "largest_spin_moment_within_a_sphere_μB": 0.62}, "structure": {"cell": {"a": 6.169, "b": 6.67, "c": 7.504, "alpha": 83.25, "beta": 87.46, "gamma": 69.92}, "sites": [["K", "2i", 0.1994, 0.1953, 0.5254], ["K", "2i", 0.2738, 0.3139, 0.0602], ["K", "2i", 0.3465, 0.6704, 0.3346], ["Cu", "1a", 0, 0, 0], ["Si", "2i", 0.2186, 0.7396, 0.7686], ["O", "2i", 0.0191, 0.0426, 0.2528], ["O", "2i", 0.1677, 0.5313, 0.7149], ["O", "2i", 0.2547, 0.7288, 0.9893], ["O", "2i", 0.4362, 0.7753, 0.6577]], "relaxed_in": "r²SCAN+U (U = 3 eV on Cu)", "starting_structure": "a calculated one from the Materials Project"}, "ground_state": {"method": "r²SCAN+U", "program": "dft", "energy_above_hull_meV_per_atom": 0, "magnetic_order": "antiferromagnetic"}, "notes_on_the_results": {"notes": ["It isn't an altermagnet, since a translation takes one spin's atoms to the other's, which makes the two spins' bands the same at every k-point. None of the orders that were searched is one."]}}